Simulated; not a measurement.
{"formula": "Ca2ZrTiN4", "space_group": "P2/m", "property": "refractive index and optical absorption", "method": {"name": "r²SCAN by independent particles, moved to HSE06's gap, without excitons, local fields, phonons or spin–orbit coupling", "program": "dft", "known_error": "In our tests on 54 crystals with direct gaps over 1.2 eV, it missed the refractive index measured below the gap by 3% on average, while Abbe numbers were about a quarter too high, and absorption near the edge was often only half the measured."}, "notes": ["The onsets share the error of HSE06's gap. In our tests on 150 semiconductors to which it gave 1 to 4 eV, HSE06 missed the measured gap by 0.3 eV on average, and was up to about 1 eV too narrow in ionic ones."], "caution": "Some of these results are doubtful; see the notes after them.", "values": {"refractive_index_at_long_wavelengths": 2.99, "electronic_permittivity": 8.93, "refractive_index_at_589_nm": 3.74, "refractive_index_at_589_nm_by_polarisation": {"nearly perpendicular to the ab plane": 3.56, "at 6° from a": 3.83, "along b": 3.83}, "birefringence_at_long_wavelengths": 0.245, "birefringence_at_589_nm": 0.269, "abbe_number": null, "onset_of_direct_absorption_at_1_per_μm_eV": 1.75, "onset_above_band_gap_eV": 0.69, "onset_of_direct_absorption_at_10_per_μm_eV": 2.07, "direct_absorption_at_589_nm_per_μm": 11, "efficiency_of_an_ideal_solar_cell_0.5_μm_thick_by_direct_absorption_percent": 15.4}, "structure": {"cell": {"a": 5.572, "b": 3.227, "c": 5.831, "beta": 108.55}, "sites": [["Ca", "1a", 0, 0, 0], ["Ca", "1e", 0.5, 0.5, 0], ["Zr", "1f", 0, 0.5, 0.5], ["Ti", "1g", 0.5, 0, 0.5], ["N", "2m", 0.2465, 0, 0.7118], ["N", "2n", 0.2719, 0.5, 0.2912]], "relaxed_in": "r²SCAN", "starting_structure": "a calculated one from the Alexandria database"}, "ground_state": {"method": "r²SCAN", "program": "dft", "energy_above_hull_meV_per_atom": 45, "magnetic_order": "none"}, "notes_on_the_results": {"notes": ["Every transition is moved up by 0.59 eV, which makes the least direct gap 1.06 eV, as in HSE06. That is also its band gap.", "The transition across r²SCAN's least direct gap, at Γ, is forbidden or nearly so: its Kane energy 2|p|²/m is under 0.01 eV. The first transition at that point whose mean Kane energy is 1 eV or more lies 0.92 eV higher.", "Direct absorption that is under 1 per μm, but can still matter in a thick piece, begins at the least direct gap of 1.06 eV.", "Some polarisation reaches 1 per μm at 1.71 eV, and at 1.90 eV all of them do, a spread of 0.19 eV. The first polarisation lies at 44° from a and the last at 16° from c, 81° apart.", "Up to 8 eV, the mean ε₂, smoothed, has peaks of 9.8 at 3.2 eV and 8.0 at 6.0 eV.", "Light of 589 nm lies above the direct gap, so the index there is the real part of a complex one, which we haven't tested and which can change fast with the wavelength. The mean index doesn't rise from 656 nm to 486, where it is 3.63 and 3.53, so it has no Abbe number.", "Sunlight (AM1.5G) offers 45.1 mA/cm² above the band gap of 1.06 eV, of which a film 500 nm thick on a mirror, with no reflection at its front, absorbs 22.3. With only the radiative loss of a perfect absorber with that gap, a film's efficiency would be 15.4%. That is as uncertain as the absorption near the edge.", "The shift exceeds the gap that it corrects, so the strength of the absorption near the edge is uncertain.", "The remaining notes are on the crystal's structure and ground state.", "In r²SCAN, a gap as narrow as this crystal's is often half the real one, or less."]}, "run_times": {"this_property": ["HSE06 single point with band energies (8 atoms, 150 k-points, bands at 1 k-point): 18 s on 16 vCPUs (AMD EPYC).", "r²SCAN single point with independent-particle optics, 2 runs (8 atoms, 320 k-points): 16 s (1 k-point for the optics, 30 empty bands) and 7.5 min (43 empty bands) on 4 vCPUs (AMD EPYC).", "Together these used 36 vCPU-minutes."]}}